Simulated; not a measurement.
{"material": "amorphous SiO₂/largely crystalline HfO₂ with an oxide layer of 50% Nb and 50% Tm", "family": "dipole layers between amorphous silica and largely crystalline hafnia", "design": {"dopant": "Tm", "codopant": "Nb", "share": 50}, "added_cations_1e14_per_cm2": {"Nb": 3.63, "Tm": 3.63}, "method": "Learned potentials made this structure. NEP89 quenched the two films, and PET-MAD relaxed them, and then, with every mass set to 25 u, melted the middle of the stack at 5000 K, held it at 3200 K for 4.5 ps, cooled it to 1400 K in 9 ps and then to 100 K, and relaxed it. r²SCAN in our DFT code at 500 eV (PAW, Γ point, dipole correction) then relaxed it for up to 12 steps, towards 0.12 eV/Å. Atoms tagged 0 stayed where the potentials put them, and those tagged 2 moved as one body. The undoped stacks' and crystalline oxides' values were calculated beforehand in our DFT code, with the same PAW files. A threshold shift is the vacuum step of a blank, which is the same stack with a layer of HfO₂, less this stack's. The learned potential is poor for open 4f shells, so it melted Lu in place of Tm, and only the DFT relaxation tells the two apart. There Tm is trivalent, with its 4f electrons held in the core, so their levels are left out of the gap.", "check_against_measurements": "This method missed its check: for six elements, differences between mean shifts were 0.32 V off, where 0.25 was allowed and predicting no change gives 0.44. That supports a large change's direction, and not its size. The other quantities are unchecked. No measured shift was compared for Nb. No measured shift was compared for Tm.", "limits": "There is no silicon channel, gate metal or fixed charge, and the layer was put at the interface by hand. The potentials have no explicit long-range electrostatics. PET-MAD's energies favour large dipoles more than r²SCAN's do, so it probably exaggerates differences between layers. The slab's free faces can set its gap. The melt's height is fixed by an assumed volume for each oxide, which the added thickness mostly repeats.", "note": "This is one small glass. Its step scatters from glass to glass by 0.6 to 1.2 V, depending on the layer, so only the mean of many is a prediction. A state's shares are as our DFT code divides it among the atoms, and another division would give other shares.", "caution": "Some of these results are doubtful; see the notes after them.", "zero_of_the_shifts": "The blank only adds HfO₂ to HfO₂, which should shift nothing, yet its vacuum step lies 0.26 ± 0.05 V from that of the stack with no layer, for an unknown cause. So the zero of these shifts is unsure by about that much, and those from the blank were mostly more negative than the measured ones. This layer's mean shift is negative from the blank and positive from the stack with no layer, so the calculation doesn't show which way it moves a threshold.", "threshold_shift_of_all_cells_V": {"mean": -0.153, "standard_error": 0.073, "cells": 128, "mean_from_the_stack_with_no_layer": 0.112}, "r2SCAN": {"vacuum_step_hafnia_less_silica_eV": -1.428, "slab_gap_eV": 3.731, "highest_filled_state_shares": {"Si": 0.0, "O": 0.95, "Hf": 0.04, "Tm": 0.0, "Nb": 0.0}, "lowest_empty_state_shares": {"Si": 0.01, "O": 0.32, "Hf": 0.02, "Tm": 0.0, "Nb": 0.65}, "threshold_shift_V": -0.505, "largest_force_left_eV_per_angstrom": 0.089, "dopants": {"Nb": {"effective_coordination_number": 4.38, "oxygen_bond_angstrom": 1.916, "share_of_its_oxygens_on_Si": 0.22, "share_of_its_oxygens_on_Hf": 0.44}, "Tm": {"effective_coordination_number": 5.01, "oxygen_bond_angstrom": 2.189, "share_of_its_oxygens_on_Si": 0.37, "share_of_its_oxygens_on_Hf": 0.58}}, "Si_O_Si_bridges": 42, "oxygens_on_one_Si": 11, "O_O_bonds": 0}, "structure_from_the_learned_potentials": {"cell_angstrom": [10.5, 10.5, 30.0], "elements": "Si O O O O Si Si O O O Si O Si O O Si Si O Si Si O O O O O O O Si O O Si O O O O O O O Si O Si Si O O Si O Si O O O O Si O O O O Si O O O Si O O Si O O Si O O Si Si Si O Hf Hf O O O O O O O O Hf O Hf O O O O O Hf O Hf O Hf O O O O O Hf Hf O O Hf Hf O O O O O Hf Hf O O O O Hf Hf O O O O Hf Hf O O O O Hf Hf O O Hf Hf O Hf Hf O O O Hf O O O O O O Tm O Nb O Nb O O O Tm Tm O O Nb O Tm O O O Nb", "tags": "000001011011011100101010101100101100001101100101011011011110000110100100221222121111112221212121122121112212111222111122122112111222222112212211111111111111111111111111", "positions_angstrom": [[2.89, 8.423, 6.037], [7.888, 6.806, 6.386], [8.286, 2.009, 7.364], [9.665, 8.575, 5.889], [4.387, 8.602, 5.462], [8.886, 2.881, 11.719], [6.776, 9.222, 8.919], [2.726, 5.745, 10.022], [4.037, 8.679, 14.808], [8.072, 8.752, 8.055], [3.077, 3.832, 17.143], [9.109, 8.486, 12.673], [1.938, 3.24, 7.104], [7.174, 0.03, 9.765], [9.18, 6.074, 13.455], [8.211, 5.415, 9.997], [1.843, 8.073, 8.578], [3.144, 2.26, 6.625], [8.438, 7.099, 12.379], [1.388, 6.0, 6.579], [5.858, 1.977, 10.829], [4.971, 0.527, 5.872], [2.316, 3.764, 11.411], [1.742, 9.541, 5.68], [8.526, 3.915, 10.558], [8.966, 5.626, 8.574], [6.609, 5.697, 10.192], [9.636, 4.592, 13.981], [0.643, 9.047, 8.037], [0.4, 2.81, 6.8], [0.563, 1.093, 10.282], [2.182, 4.626, 6.342], [0.616, 4.24, 13.337], [8.705, 3.486, 13.198], [7.006, 9.18, 5.627], [5.868, 2.868, 6.316], [1.496, 6.551, 8.111], [10.315, 5.756, 6.282], [1.296, 3.13, 12.418], [6.227, 8.199, 10.004], [8.16, 8.385, 6.461], [6.856, 0.739, 11.18], [8.239, 1.441, 11.633], [10.125, 0.452, 6.41], [8.85, 5.644, 6.95], [4.324, 3.764, 9.781], [0.329, 9.528, 6.5], [2.264, 8.221, 10.124], [4.987, 1.571, 8.376], [0.026, 2.49, 11.404], [1.93, 1.886, 13.219], [9.874, 1.693, 7.381], [2.143, 1.26, 10.483], [6.357, 10.296, 12.377], [2.157, 7.042, 5.602], [4.422, 6.992, 11.411], [5.963, 6.969, 10.996], [8.938, 6.502, 10.941], [6.808, 7.094, 12.394], [5.635, 9.435, 7.792], [4.702, 1.822, 6.783], [6.578, 3.609, 8.678], [3.113, 8.473, 7.654], [2.823, 6.967, 11.071], [0.35, 10.327, 11.241], [1.97, 3.516, 8.689], [2.797, 4.163, 9.934], [10.328, 1.296, 8.866], [8.047, 4.34, 6.486], [5.449, 2.702, 9.45], [7.188, 3.207, 7.208], [5.518, 9.542, 6.179], [3.47, 2.115, 22.71], [10.469, 0.645, 24.103], [10.479, 10.204, 20.416], [6.965, 2.115, 22.715], [5.214, 4.602, 24.48], [5.22, 7.043, 24.531], [5.264, 8.794, 20.864], [5.221, 9.852, 24.476], [1.7, 0.793, 20.654], [4.572, 1.0, 14.449], [5.283, 6.023, 20.74], [3.512, 10.308, 20.372], [9.749, 4.615, 15.547], [5.25, 7.462, 19.258], [10.466, 4.643, 22.523], [10.464, 7.366, 22.718], [10.474, 9.894, 22.519], [6.679, 9.703, 15.274], [1.722, 9.849, 24.474], [1.785, 7.522, 19.308], [3.466, 4.643, 22.525], [3.498, 4.955, 20.492], [10.467, 2.117, 22.717], [8.672, 7.476, 19.148], [1.942, 10.127, 16.459], [3.467, 7.364, 22.721], [8.715, 4.602, 24.479], [8.745, 3.466, 20.875], [6.972, 7.362, 22.712], [0.229, 9.185, 16.749], [10.457, 4.896, 20.411], [0.056, 8.904, 18.814], [1.721, 1.791, 24.527], [3.47, 0.645, 24.102], [6.978, 4.86, 20.396], [8.713, 7.047, 24.538], [4.979, 7.498, 17.202], [8.598, 8.22, 17.171], [8.73, 8.745, 20.772], [3.473, 9.889, 22.52], [6.968, 5.896, 24.107], [8.716, 3.232, 23.005], [8.665, 0.815, 20.607], [1.905, 7.719, 17.251], [3.489, 6.422, 19.1], [6.985, 6.356, 18.921], [6.966, 0.647, 24.106], [8.717, 8.482, 23.003], [5.329, 0.812, 20.393], [1.715, 4.599, 24.479], [8.721, 9.855, 24.471], [1.642, 6.014, 20.695], [8.763, 2.287, 19.178], [1.717, 8.48, 23.003], [1.67, 8.796, 20.881], [5.164, 3.532, 20.749], [4.675, 10.221, 16.988], [5.215, 1.795, 24.533], [5.216, 3.234, 23.005], [5.22, 8.48, 23.004], [1.711, 7.041, 24.533], [6.968, 9.892, 22.522], [10.462, 5.895, 24.109], [6.958, 10.18, 20.403], [10.382, 3.599, 18.852], [1.718, 3.233, 23.003], [3.464, 5.894, 24.11], [1.696, 3.48, 20.844], [8.715, 1.795, 24.532], [6.968, 4.64, 22.524], [1.605, 2.26, 19.154], [0.149, 7.649, 15.487], [3.341, 1.201, 18.797], [7.122, 3.5, 18.872], [1.299, 9.786, 13.67], [2.534, 5.134, 16.456], [6.894, 8.915, 18.814], [5.262, 2.352, 18.845], [10.453, 1.072, 18.824], [3.671, 8.659, 16.702], [3.242, 3.844, 18.804], [7.539, 9.816, 16.952], [1.925, 6.942, 12.362], [3.762, 9.896, 12.38], [1.91, 2.652, 17.053], [0.58, 5.842, 16.611], [3.326, 1.2, 16.249], [7.283, 0.874, 18.315], [9.158, 0.035, 16.439], [5.201, 9.948, 13.904], [4.453, 3.036, 16.779], [0.442, 7.913, 13.431], [8.762, 5.996, 20.614], [3.459, 8.902, 18.946], [10.474, 6.347, 18.695], [2.104, 0.162, 12.303]]}, "structure_after_r2SCAN": {"cell_angstrom": [10.5, 10.5, 30.0], "elements": "Si O O O O Si Si O O O Si O Si O O Si Si O Si Si O O O O O O O Si O O Si O O O O O O O Si O Si Si O O Si O Si O O O O Si O O O O Si O O O Si O O Si O O Si O O Si Si Si O Hf Hf O O O O O O O O Hf O Hf O O O O O Hf O Hf O Hf O O O O O Hf Hf O O Hf Hf O O O O O Hf Hf O O O O Hf Hf O O O O Hf Hf O O O O Hf Hf O O Hf Hf O Hf Hf O O O Hf O O O O O O Tm O Nb O Nb O O O Tm Tm O O Nb O Tm O O O Nb", "tags": "000001011011011100101010101100101100001101100101011011011110000110100100221222121111112221212121122121112212111222111122122112111222222112212211111111111111111111111111", "positions_angstrom": [[2.89, 8.423, 6.037], [7.888, 6.806, 6.386], [8.286, 2.009, 7.364], [9.665, 8.575, 5.889], [4.387, 8.602, 5.462], [8.952, 2.917, 11.718], [6.776, 9.222, 8.919], [2.758, 5.742, 9.983], [4.039, 8.958, 14.741], [8.072, 8.752, 8.055], [3.056, 4.07, 17.026], [9.055, 8.544, 12.7], [1.938, 3.24, 7.104], [7.191, 0.046, 9.726], [9.225, 6.086, 13.369], [8.235, 5.469, 10.007], [1.843, 8.073, 8.578], [3.144, 2.26, 6.625], [8.429, 7.148, 12.371], [1.388, 6.0, 6.579], [5.905, 1.994, 10.824], [4.971, 0.527, 5.872], [2.338, 3.794, 11.416], [1.742, 9.541, 5.68], [8.623, 3.995, 10.592], [8.966, 5.626, 8.574], [6.626, 5.694, 10.201], [9.662, 4.632, 13.964], [0.643, 9.047, 8.037], [0.4, 2.81, 6.8], [0.59, 1.102, 10.271], [2.182, 4.626, 6.342], [0.656, 4.248, 13.369], [8.757, 3.48, 13.212], [7.006, 9.18, 5.627], [5.868, 2.868, 6.316], [1.496, 6.551, 8.111], [10.315, 5.756, 6.282], [1.347, 3.154, 12.444], [6.251, 8.204, 10.016], [8.16, 8.385, 6.461], [6.926, 0.768, 11.137], [8.322, 1.481, 11.532], [10.125, 0.452, 6.41], [8.85, 5.644, 6.95], [4.329, 3.743, 9.79], [0.329, 9.528, 6.5], [2.27, 8.209, 10.123], [4.987, 1.571, 8.376], [0.09, 2.492, 11.433], [2.036, 1.937, 13.261], [9.874, 1.693, 7.381], [2.176, 1.319, 10.44], [6.475, 10.333, 12.354], [2.157, 7.042, 5.602], [4.43, 6.99, 11.39], [5.973, 6.969, 10.999], [8.922, 6.623, 10.9], [6.806, 7.078, 12.404], [5.635, 9.435, 7.792], [4.702, 1.822, 6.783], [6.578, 3.609, 8.678], [3.113, 8.473, 7.654], [2.839, 6.946, 11.053], [0.451, 10.306, 11.197], [1.97, 3.516, 8.689], [2.808, 4.161, 9.926], [10.328, 1.296, 8.866], [8.047, 4.34, 6.486], [5.46, 2.698, 9.446], [7.188, 3.207, 7.208], [5.518, 9.542, 6.179], [3.459, 2.402, 22.635], [10.458, 0.931, 24.028], [10.462, 10.499, 20.341], [6.955, 2.401, 22.639], [5.204, 4.889, 24.405], [5.21, 7.33, 24.456], [5.262, 9.073, 20.786], [5.211, 10.138, 24.401], [1.647, 1.09, 20.626], [4.631, 1.247, 14.163], [5.272, 6.314, 20.654], [3.484, 10.621, 20.32], [9.75, 4.711, 15.529], [5.246, 7.771, 19.165], [10.456, 4.929, 22.448], [10.453, 7.653, 22.642], [10.464, 10.18, 22.444], [6.666, 10.006, 15.281], [1.711, 10.136, 24.399], [1.79, 7.821, 19.24], [3.456, 4.93, 22.449], [3.509, 5.228, 20.392], [10.457, 2.404, 22.642], [8.665, 7.76, 19.094], [1.84, 10.417, 16.266], [3.457, 7.65, 22.645], [8.705, 4.889, 24.403], [8.739, 3.747, 20.793], [6.961, 7.649, 22.636], [0.227, 9.345, 16.651], [10.452, 5.193, 20.336], [0.083, 9.206, 18.747], [1.711, 2.077, 24.451], [3.46, 0.931, 24.026], [6.944, 5.136, 20.307], [8.703, 7.333, 24.462], [4.996, 8.0, 17.137], [8.658, 8.486, 17.112], [8.735, 9.024, 20.717], [3.463, 10.175, 22.444], [6.957, 6.183, 24.032], [8.705, 3.519, 22.93], [8.627, 1.106, 20.501], [1.898, 8.018, 17.175], [3.498, 6.726, 19.013], [6.97, 6.654, 18.843], [6.956, 0.933, 24.03], [8.706, 8.769, 22.927], [5.356, 1.085, 20.253], [1.704, 4.885, 24.404], [8.711, 10.142, 24.395], [1.647, 6.305, 20.61], [8.748, 2.597, 19.084], [1.706, 8.766, 22.927], [1.681, 9.088, 20.813], [5.146, 3.809, 20.653], [4.404, 10.754, 16.778], [5.205, 2.082, 24.458], [5.206, 3.521, 22.93], [5.21, 8.767, 22.928], [1.701, 7.328, 24.457], [6.958, 10.179, 22.447], [10.452, 6.181, 24.033], [6.952, 10.456, 20.363], [10.364, 3.924, 18.755], [1.708, 3.519, 22.928], [3.454, 6.181, 24.035], [1.696, 3.779, 20.751], [8.705, 2.082, 24.457], [6.958, 4.927, 22.448], [1.59, 2.536, 19.092], [0.153, 7.787, 15.391], [3.314, 1.526, 18.864], [7.092, 3.784, 18.788], [1.472, 9.829, 13.566], [2.514, 5.383, 16.349], [6.95, 9.229, 18.742], [5.229, 2.574, 18.639], [10.435, 1.377, 18.773], [3.61, 9.088, 16.641], [3.278, 4.13, 18.668], [7.634, 10.129, 16.883], [1.936, 6.89, 12.34], [3.889, 9.948, 12.224], [1.858, 2.918, 16.965], [0.539, 6.017, 16.581], [3.067, 1.566, 15.707], [7.308, 1.194, 18.115], [9.24, 0.287, 16.304], [5.271, 10.136, 13.859], [4.354, 3.216, 16.563], [0.47, 8.013, 13.324], [8.743, 6.276, 20.538], [3.438, 9.245, 18.864], [10.473, 6.645, 18.644], [2.258, 0.218, 12.203]]}, "notes_on_the_results": {"known_limit": "Where our DFT code holds a lanthanide's 4f shell in the core, it uses pslibrary's PAW files with an added f projector. That projector was set by agreement with VASP, so a repeat in VASP isn't wholly independent. "}, "run_times": ["melt and quench of 2 cells with the learned potential PET-MAD, 64 runs (168 atoms): 2,195 to 6,364 s each on 4 vCPUs (AMD EPYC, Intel Xeon).", "r²SCAN relaxation in our DFT code, 128 runs (168 atoms): 156 to 834 s each on 16 vCPUs (AMD EPYC, Intel Xeon).", "HSE06 single point in our DFT code, 4 runs (168 atoms): 662 to 961 s each on 16 vCPUs (AMD EPYC)."]}